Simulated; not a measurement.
{"formula": "Y5O4F7", "space_group": "Aea2", "property": "electric field gradients and quadrupole couplings", "method": {"name": "r²SCAN", "program": "dft", "known_error": "In our tests on 74 crystals, 83 quadrupole couplings of various elements lay typically 10% from the measured ones, and within 25% four times in five, though small ones can be far off."}, "notes": ["The gradients are for atoms at rest. Vzz is the tensor's principal value of largest size. A coupling is the size of eQVzz/h, for the isotope's tabulated quadrupole moment Q (Stone, IAEA, INDC(NDS)-0833, 2021). A site's number counts its element's sites in the structure's order.", "The remaining notes are on the crystal's structure and ground state.", "The gap in r²SCAN is typically 20 to 30% too narrow, by our tests."], "caution": "Some of these results are doubtful; see the notes after them.", "structure": {"cell": {"a": 10.83, "b": 27.65, "c": 5.541}, "sites": [["Y", "8b", 0.1032, 0.0497, 0], ["Y", "8b", 0.1036, 0.3525, 0.4427], ["Y", "8b", 0.1045, 0.4506, 0.9937], ["Y", "8b", 0.1081, 0.1483, 0.4708], ["Y", "8b", 0.1122, 0.2486, 0.0206], ["O", "4a", 0, 0, 0.2587], ["O", "4a", 0, 0, 0.7585], ["O", "8b", 0.0127, 0.3972, 0.7192], ["O", "8b", 0.0138, 0.1002, 0.7165], ["O", "8b", 0.0172, 0.2025, 0.741], ["F", "8b", 0.0263, 0.2999, 0.7418], ["F", "8b", 0.192, 0.2436, 0.3946], ["F", "8b", 0.1962, 0.1704, 0.0976], ["F", "8b", 0.2123, 0.3234, 0.0915], ["F", "8b", 0.2292, 0.4113, 0.3172], ["F", "8b", 0.2274, 0.0866, 0.339], ["F", "8b", 0.2476, -0.0011, 0.1542]], "relaxed_in": "r²SCAN", "starting_structure": "a calculated one from the Materials Project"}, "values": {"sites": {"Y1": {"Vzz_1e21_V_per_m2": -4.24, "asymmetry": 0.85}, "Y2": {"Vzz_1e21_V_per_m2": 2.7, "asymmetry": 0.95}, "Y3": {"Vzz_1e21_V_per_m2": 3.34, "asymmetry": 0.95}, "Y4": {"Vzz_1e21_V_per_m2": 8.8, "asymmetry": 0.34}, "Y5": {"Vzz_1e21_V_per_m2": 7.58, "asymmetry": 0.8}, "O1": {"Vzz_1e21_V_per_m2": 1.16, "asymmetry": 0.49, "Vzz_axis": "at 78° to its shortest bond (to Y)", "isotope": "17O", "quadrupole_coupling_size_MHz": 0.72, "highest_NQR_line_MHz": 0.207}, "O2": {"Vzz_1e21_V_per_m2": 1.05, "asymmetry": 0.86, "Vzz_axis": "at 87° to its shortest bond (to Y)", "isotope": "17O", "quadrupole_coupling_size_MHz": 0.651, "highest_NQR_line_MHz": 0.176}, "O3": {"Vzz_1e21_V_per_m2": 0.89, "asymmetry": 0.97, "Vzz_axis": "at 88° to its shortest bond (to Y)", "isotope": "17O", "quadrupole_coupling_size_MHz": 0.55, "highest_NQR_line_MHz": 0.146}, "O4": {"Vzz_1e21_V_per_m2": 1.1, "asymmetry": 0.41, "Vzz_axis": "at 85° to its shortest bond (to Y)", "isotope": "17O", "quadrupole_coupling_size_MHz": 0.684, "highest_NQR_line_MHz": 0.199}, "O5": {"Vzz_1e21_V_per_m2": -0.49, "asymmetry": 0.65, "Vzz_axis": "at 57° to its shortest bond (to Y)", "isotope": "17O", "quadrupole_coupling_size_MHz": 0.301, "highest_NQR_line_MHz": 0.084}, "F1": {"Vzz_1e21_V_per_m2": -1.11, "asymmetry": 0.37}, "F2": {"Vzz_1e21_V_per_m2": 3.05, "asymmetry": 0.84}, "F3": {"Vzz_1e21_V_per_m2": -3.34, "asymmetry": 0.7}, "F4": {"Vzz_1e21_V_per_m2": -2.57, "asymmetry": 0.58}, "F5": {"Vzz_1e21_V_per_m2": -2.36, "asymmetry": 0.76}, "F6": {"Vzz_1e21_V_per_m2": -2.25, "asymmetry": 0.45}, "F7": {"Vzz_1e21_V_per_m2": 1.58, "asymmetry": 0.35}}}, "ground_state": {"method": "r²SCAN", "program": "dft", "energy_above_hull_meV_per_atom": 13, "magnetic_order": "none"}, "notes_on_the_results": {"notes": ["By Löwdin's projections, O1's p orbital along the axis of Vzz holds 1.67 electrons, and the two across it 1.68 each on average; O2's p orbital along the axis of Vzz holds 1.67 electrons, and the two across it 1.68 each on average; O4's p orbital along the axis of Vzz holds 1.67 electrons, and the two across it 1.67 each on average. These counts move charge from anions to cations, so they compare only between sites with like neighbours, and to about 0.03 electron. In our tests an imbalance of under 0.2 electron followed the gradient poorly.", "Where the asymmetry is near 1, Vzz's sign and axis say little."]}, "run_times": {"this_property": ["r²SCAN single point with electric field gradients (64 atoms, 60 k-points): 71 s on 16 vCPUs (Intel Xeon).", "r²SCAN single point (64 atoms, 60 k-points): 61 s on 16 vCPUs (AMD EPYC).", "Together these used 35 vCPU-minutes."]}}